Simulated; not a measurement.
{"formula": "Ca3CoC4", "space_group": "C2/m", "property": "relaxed structure and formation energy", "method": {"name": "r²SCAN", "program": "dft", "known_error": "On alloys and other crystals with few anions or none in our tests, it missed measured formation enthalpies by 0.05 eV per atom and volumes by 1.5% on average. Its competing phases and elements may have used any of our builds. Put on one zero, their energies agreed within 0.13 meV per atom in nine of ten, but about one magnetic run in fifty ended in another state."}, "notes": ["DFT took every step of the relaxation. No distortion of lower symmetry was looked for, except any that an order of spins or orbitals brings, so the crystal may be unstable against one.", "The hull is built from a list of measured and predicted phases of these elements, in the same method. Most of those were relaxed by a learned potential and then loosely by DFT, which in a few left the potential's cell as it was.", "In our tests the cohesive energies of 22 transition metals missed by 0.4 eV per atom on average, and a compound carries its elements' errors in proportion.", "The states at the Fermi level are averaged over about 0.1 eV.", "A label such as Ca1 counts that element's sites, in the structure's order.", "Our list of phases has no other structure of this formula, so none was compared.", "r²SCAN puts the magnetic metals Cr, Fe and Co too low in energy beside many of their compounds, so one that has been made can seem unstable, most of all where that element is among its competing phases. In our tests, the formation energies of CoSb, Co₂P, Zr₂Co, HfCo₂, FeGe, FeSi and Cr₃Si lay about 0.1 to 0.2 eV per atom above measured ones, but those of Pt's alloys with Cr or Fe (CrPt₃, FePt, FePt₃ and Fe₃Pt) lay about as far below."], "caution": "Some of these results are doubtful; see the notes after them.", "structure": {"cell": {"a": 16.733, "b": 3.694, "c": 3.943, "beta": 94.88}, "sites": [["Ca", "2a", 0, 0, 0], ["Ca", "4i", 0.1773, 0, 0.73], ["Co", "2d", 0, 0.5, 0.5], ["C", "4i", 0.3282, 0, 0.7537], ["C", "4i", 0.4014, 0, 0.666]], "relaxed_in": "r²SCAN", "before_relaxation": {"source": "a calculated one from the Open Quantum Materials Database", "space_group": "C2/m", "cell": {"a": 16.801, "b": 3.708, "c": 3.946, "beta": 95.01}, "sites": [["Ca", "2a", 0, 0, 0], ["Ca", "4i", 0.1779, 0, 0.7296], ["Co", "2d", 0, 0.5, 0.5], ["C", "4i", 0.3277, 0, 0.7529], ["C", "4i", 0.4011, 0, 0.6665]]}}, "values": {"formation_energy_eV_per_atom": -0.14, "energy_above_hull_meV_per_atom": 93, "cohesive_energy_eV_per_atom": 5.32, "band_gap_eV": 0.0, "states_at_fermi_level_per_eV_per_atom": 0.23, "unenhanced_sommerfeld_coefficient_mJ_per_K2_per_mol_of_atoms": 0.54, "density_g_per_cm3": 3.11, "volume_Å3_per_atom": 15.18, "magnetic_order": "none", "dimensions_of_bonding": 3, "is_polar": false, "nearest_neighbours_Å": {"C–C": 1.3, "Co–C": 1.83, "Ca–C": 2.52, "Ca–Co": 2.7}, "neighbours": {"Ca1": "4 Co at 2.70 Å, 4 C at 2.74 Å and 2 Ca at 3.24 Å", "Ca2": "7 C at 2.52 to 2.76 Å and 1 Ca at 3.24 Å [2 more C at 3.37 Å]", "Co": "2 C at 1.83 Å (180° apart) and 4 Ca at 2.70 Å", "C1": "1 C at 1.30 Å and 5 Ca (1 at 2.52, 2 at 2.65 and 2 at 2.76 Å)", "C2": "1 C at 1.30 Å, 1 Co at 1.83 Å (C–C–Co 174°) and 4 Ca (2 at 2.69 and 2 at 2.74 Å)"}, "shortest_distances_of_other_pairs_Å": {"Co–Co": 3.69}, "lowest_mixture_of_other_formulas": [{"formula": "Ca2C3", "space_group": "C2/m", "share_of_atoms": 0.833, "formation_energy_eV_per_atom": -0.28, "structure_is_from": "our own calculations"}, {"formula": "Co", "share_of_atoms": 0.125}, {"formula": "Ca", "share_of_atoms": 0.042}], "energy_above_that_mixture_meV_per_atom": 93, "lower_form_from_a_second_start": {"space_group": "C2/m", "cell": {"a": 15.151, "b": 3.585, "c": 4.651, "beta": 103.85}, "sites": [["Ca", "2a", 0, 0, 0], ["Ca", "4i", 0.1704, 0, 0.7094], ["Co", "2d", 0, 0.5, 0.5], ["C", "4i", 0.3438, 0, 0.8262], ["C", "4i", 0.4051, 0, 0.6716]]}}, "notes_on_the_results": {"notes": ["Through its 4 C, Ca1 shares edges with 4 Ca, and corners with 4 Ca (Ca–C–Ca 171°). Through its 7 C, Ca2 shares faces with 2 Ca, edges with 7 Ca, and corners with 6 Ca. That count leaves out Co.", "Started from a learned potential's guess instead, DFT relaxes the crystal into another form, with space group C2/m and 15.33 Å³ per atom, which is 9 meV per atom lower, and which the energy above the hull doesn't count. That form is antiferromagnetic, with moments of up to 0.65 μB within atomic spheres.", "Neighbours in that form: Ca1 has 8 C (4 at 2.56 and 4 at 2.92 Å) and 4 Co at 2.94 Å. Ca2 has 5 C (1 at 2.55, 2 at 2.59 and 2 at 2.85 Å) [2 more C at 3.03 Å]. Co has 2 C at 1.80 Å (180° apart). C1 has 1 C at 1.30 Å and 5 Ca (1 at 2.55, 2 at 2.85 and 2 at 2.92 Å). C2 has 1 C at 1.30 Å, 1 Co at 1.80 Å (C–C–Co 173°) and 4 Ca (2 at 2.56 and 2 at 2.59 Å). The shortest Ca–Ca distance is 3.19 Å and Co–Co 3.59 Å.", "The other values and the later notes are of the crystal, and not of that form.", "The formation energy is relative to fcc Ca, ferromagnetic fcc Co (lower in r²SCAN than its usual form) and graphite.", "No lower state came from starting with parallel or opposed spins."]}, "run_times": {"relaxation_and_ground_state": ["The learned potential PET-OMat, first guess at the structure, which DFT may not use (8 atoms): 12 s on 4 vCPUs (AMD EPYC).", "r²SCAN single point, 18 runs: from 6 s (8 atoms, 280 k-points, light settings) to 88 s (8 atoms, 864 k-points, spin-polarised) on 4 vCPUs, summing to 6.5 min.", "r²SCAN single point, 14 runs: from 9 s (8 atoms, 384 k-points, spin-polarised, light settings) to 49 s (32 atoms, 96 k-points, spin-polarised, light settings) on 16 vCPUs, summing to 5.3 min.", "r²SCAN single point (16 atoms, 432 k-points, spin-polarised): 4 s on one H100 GPU.", "r²SCAN relaxation, 2 runs (8 atoms, 336 k-points, spin-polarised): 3 s (2 steps) and 5 s (8 steps) on one H100 GPU.", "r²SCAN relaxation, 2 runs (8 atoms, 4 steps): 11 s (320 k-points) and 13 s (128 k-points) on 4 vCPUs.", "r²SCAN single point with band energies (8 atoms, 384 k-points, bands at 493 k-points): 47 s on 4 vCPUs (Intel Xeon).", "Together these used 1.9 vCPU-hours and 11 s of an H100."]}}